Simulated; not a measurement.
{"formula": "Au4GeBi5", "space_group": "C2/m", "property": "Bader charges", "method": {"name": "r²SCAN+rVV10, with Bader's analysis of the density", "program": "our DFT code", "known_error": "In our tests on over 100 crystals, our DFT code's and VASP's mean charges of an element differed by 0.01 e in the median, and by about 0.3 e at most, in perchlorates, where our DFT code's match a calculation with all the electrons."}, "notes": ["Sites are numbered by element in the order of the structure's list, and are given only where an element's atoms differ by 0.05 e or more.", "A Bader charge is not an oxidation state: in a salt it's usually smaller, and in an alloy it also counts how the atoms share the space.", "Our own script averages the atoms' charges, and gives any maximum of the density on a bond between two like atoms of a non-metal or metalloid to those atoms.", "Electrons between the atoms, as in an electride, count as an atom's unless the density has a maximum there.", "The values leave out spin–orbit coupling."], "values": {"mean_charges_e": {"Au": -0.61, "Ge": 0.48, "Bi": 0.39}, "charges_of_unlike_sites_e": {"Bi1": 0.46, "Bi2": 0.24, "Bi3": 0.51}, "mean_basin_volumes_Å3": {"Au": 23.3, "Ge": 15.7, "Bi": 29.2}}, "structure": {"cell": {"a": 16.565, "b": 4.181, "c": 7.355, "beta": 89.19}, "sites": [["Au", "4i", 0.1556, 0, 0.8992], ["Au", "4i", 0.4875, 0, 0.2166], ["Ge", "2a", 0, 0, 0], ["Bi", "2c", 0, 0, 0.5], ["Bi", "4i", 0.3273, 0, 0.3771], ["Bi", "4i", 0.3349, 0, 0.8307]], "relaxed_in": "r²SCAN+rVV10", "starting_structure": "a calculated one from the Alexandria database"}, "ground_state": {"method": "r²SCAN+rVV10", "program": "our DFT code", "energy_above_hull_meV_per_atom": 107, "magnetic_order": "none"}, "run_times": {"this_property": ["Our DFT code, r²SCAN+rVV10 single point with Bader charges (10 atoms, 360 k-points): 19 s on 16 vCPUs (Intel Xeon)."]}}